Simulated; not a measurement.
{"formula": "Fe12N5", "space_group": "P-31m", "property": "Bader charges", "method": {"name": "r²SCAN, with Bader's analysis of the density", "program": "our DFT code", "known_error": "In our tests on over 100 crystals, our DFT code's and VASP's mean charges of an element differed by 0.01 e in the median, and by about 0.3 e at most, in perchlorates, where our DFT code's match a calculation with all the electrons."}, "notes": ["Sites are numbered by element in the order of the structure's list, and are given only where an element's atoms differ by 0.05 e or more.", "A Bader charge is not an oxidation state: in a salt it's usually smaller, and in an alloy it also counts how the atoms share the space.", "Our own script averages the atoms' charges, and gives any maximum of the density on a bond between two like atoms of a non-metal or metalloid to those atoms.", "Electrons between the atoms, as in an electride, count as an atom's unless the density has a maximum there.", "The remaining notes are on the crystal's structure and ground state.", "r²SCAN can give a metal moments that are too large, or that the real one lacks, and can choose the wrong order."], "caution": "The crystal's structure or ground state is in some doubt; see the notes after the results.", "values": {"mean_charges_e": {"Fe": 0.62, "N": -1.49}, "charges_of_unlike_sites_e": {"Fe1": 0.73, "Fe2": 0.78, "Fe3": 0.49}, "mean_basin_volumes_Å3": {"Fe": 10.7, "N": 9.2}}, "structure": {"cell": {"a": 9.592, "c": 4.364}, "sites": [["Fe", "6k", 0.1741, 0, 0.2385], ["Fe", "6k", 0.3315, 0, 0.7646], ["Fe", "12l", 0.1792, 0.5114, 0.2465], ["N", "1a", 0, 0, 0], ["N", "3f", 0.5, 0, 0], ["N", "6j", 0.168, 0.832, 0.5]], "relaxed_in": "r²SCAN", "starting_structure": "a calculated one from the Open Quantum Materials Database"}, "ground_state": {"method": "r²SCAN", "program": "our DFT code", "energy_above_hull_meV_per_atom": 94, "magnetic_order": "ferrimagnetic", "kind_of_order_is_decided_in_this_method": false}, "notes_on_the_results": {"notes": ["The remaining notes are on the crystal's structure and ground state.", "The magnetic order is undecided, since the runs disagree on how the lowest states rank.", "In its magnetic order, a distortion shifts atoms by up to 0.09 Å, which is averaged out in the structure that is given."]}, "run_times": {"this_property": ["Our DFT code, r²SCAN single point with Bader charges (34 atoms, 396 k-points, spin-polarised): 10 min on 16 vCPUs (Intel Xeon)."]}}